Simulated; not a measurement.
{"formula": "AgGaS2", "space_group": "I-42d", "property": "spontaneous polarisation and its reversal", "method": {"name": "the symmetry of the structure as r²SCAN relaxed it, within 0.03 Å", "program": "dft", "known_error": "A shallow polar well can be lost in this method, as that of SbSI, a real ferroelectric, was in our tests."}, "notes": ["The remaining notes are on the crystal's structure and ground state.", "r²SCAN puts Cu's and Ag's filled d levels too high, so such a compound's gap is typically 0.6 to 1.1 eV too narrow, and can close."], "values": {"spontaneous_polarisation_μC_per_cm2": 0}, "structure": {"cell": {"a": 5.756, "c": 10.392}, "sites": [["Ag", "4a", 0, 0, 0], ["Ga", "4b", 0, 0, 0.5], ["S", "8d", 0.2893, 0.25, 0.125]], "relaxed_in": "r²SCAN", "starting_structure": "a calculated one from the Materials Project"}, "ground_state": {"method": "r²SCAN", "program": "dft", "energy_above_hull_meV_per_atom": 0, "magnetic_order": "none"}, "notes_on_the_results": {"notes": ["The polar starting structure relaxes into one that isn't polar, and so has nothing to reverse.", "The remaining notes are on the crystal's structure and ground state.", "The crystal's relaxation began in space group Cc with 8 atoms in the primitive cell, and ended within 0.03 Å of the higher symmetry of space group I-42d."]}}